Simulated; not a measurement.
{"formula": "Ti5NbPt6", "space_group": "Cmmm", "property": "relaxed structure and formation energy", "method": {"name": "r²SCAN", "program": "dft", "known_error": "On alloys and other crystals with few anions or none in our tests, it missed measured formation enthalpies by 0.05 eV per atom and volumes by 1.5% on average. Its competing phases and elements may have used any of our builds. Put on one zero, their energies agreed within 0.13 meV per atom in nine of ten, but about one magnetic run in fifty ended in another state."}, "notes": ["A learned potential took the relaxation's first steps, and DFT finished it. No distortion of lower symmetry was looked for, except any that an order of spins or orbitals brings, so the crystal may be unstable against one.", "The values with spin–orbit coupling rest on a further run, with no atom moved and the spins started along c. All the others leave it out.", "The hull is built from a list of measured and predicted phases of these elements, in the same method. Most of those were relaxed by a learned potential and then loosely by DFT, which in a few left the potential's cell as it was.", "In our tests the cohesive energies of 22 transition metals missed by 0.4 eV per atom on average, and a compound carries its elements' errors in proportion.", "The states at the Fermi level are averaged over about 0.1 eV.", "A label such as Ti1 counts that element's sites, in the structure's order.", "The formation energy is relative to ω-Ti (lower in r²SCAN than its usual form), bcc Nb and fcc Pt.", "Our list of phases has no other structure of this formula, so none was compared.", "r²SCAN can give a metal moments that are too large, or that the real one lacks, and can choose the wrong order."], "caution": "Some of these results are doubtful; see the notes after them.", "structure": {"cell": {"a": 3.969, "b": 11.909, "c": 7.854}, "sites": [["Ti", "2a", 0, 0, 0], ["Ti", "4i", 0, 0.3336, 0], ["Ti", "4j", 0, 0.3352, 0.5], ["Nb", "2d", 0, 0, 0.5], ["Pt", "4l", 0, 0.5, 0.2446], ["Pt", "8n", 0, 0.1674, 0.2478]], "relaxed_in": "r²SCAN", "before_relaxation": {"source": "a calculated one from the Alexandria database", "space_group": "Cmmm", "cell": {"a": 3.99, "b": 11.982, "c": 7.883}, "sites": [["Ti", "2a", 0, 0, 0], ["Ti", "4i", 0, 0.3338, 0], ["Ti", "4j", 0, 0.3359, 0.5], ["Nb", "2d", 0, 0, 0.5], ["Pt", "4l", 0, 0.5, 0.2437], ["Pt", "8n", 0, 0.1676, 0.2477]]}}, "values": {"formation_energy_eV_per_atom": -0.927, "energy_above_hull_meV_per_atom": 29, "cohesive_energy_eV_per_atom": 6.26, "band_gap_eV": 0.0, "states_at_fermi_level_per_eV_per_atom": 0.68, "unenhanced_sommerfeld_coefficient_mJ_per_K2_per_mol_of_atoms": 1.61, "density_g_per_cm3": 13.44, "volume_Å3_per_atom": 15.47, "magnetic_order": "ferromagnetic", "kind_of_order_is_decided_in_this_method": false, "net_moment_μB_per_formula_unit": 1.54, "formation_energy_with_spin_orbit_eV_per_atom": -0.919, "band_gap_with_spin_orbit_eV": 0.0, "states_at_fermi_level_with_spin_orbit_per_eV_per_atom": 0.72, "dimensions_of_bonding": 3, "is_polar": false, "nearest_neighbours_Å": {"Ti–Pt": 2.76, "Ti–Nb": 2.79}, "neighbours": {"Ti1": "8 Pt (4 at 2.76 and 4 at 2.79 Å) and 4 Ti at 2.80 Å [cuboctahedron]", "Ti2": "8 Pt (2 at 2.76 and 6 at 2.78 Å) and 4 Ti (2 at 2.80 and 2 at 2.81 Å) [cuboctahedron]", "Ti3": "2 Nb at 2.79 Å, 8 Pt (4 at 2.80 and 4 at 2.81 Å) and 2 Ti at 2.84 Å [cuboctahedron]", "Nb": "4 Ti at 2.79 Å and 8 Pt (4 at 2.81 and 4 at 2.82 Å) [cuboctahedron]", "Pt1": "6 Ti (4 at 2.76 and 2 at 2.81 Å), 4 Pt at 2.81 Å and 2 Nb at 2.82 Å [cuboctahedron]", "Pt2": "7 Ti at 2.78 to 2.81 Å, 4 Pt (2 at 2.79 and 2 at 2.81 Å) and 1 Nb at 2.81 Å [cuboctahedron]"}, "shortest_distances_of_other_pairs_Å": {"Nb–Nb": 3.97}, "lowest_mixture_of_other_formulas": [{"formula": "TiPt", "space_group": "P2_1/m", "share_of_atoms": 0.833, "formation_energy_eV_per_atom": -1.005, "structure_is_by_analogy": true}, {"formula": "NbPt", "space_group": "P4/mmm", "share_of_atoms": 0.167, "formation_energy_eV_per_atom": -0.71, "structure_is_by_analogy": true}], "energy_above_that_mixture_meV_per_atom": 29}, "notes_on_the_results": {"notes": ["The magnetic order is undecided, since the lowest states are too close to rank with confidence."]}, "run_times": {"relaxation_and_ground_state": ["The learned potential PET-MAD, first guess at the structure, which DFT may not use (12 atoms): 9 s on 4 vCPUs (AMD EPYC).", "r²SCAN single point, 8 runs (12 atoms): from 14 s (162 k-points, light settings) to 1.7 min (162 k-points, spin-polarised, light settings) on 4 vCPUs (AMD EPYC), summing to 5.6 min.", "r²SCAN single point, 28 runs (spin-polarised): from 11 s (12 atoms, 240 k-points, light settings) to 2.1 min (24 atoms, 320 k-points) on 16 vCPUs, summing to 21 min.", "r²SCAN relaxation, 4 runs (spin-polarised): from 27 s (24 atoms, 120 k-points, 4 steps) to 92 s (48 atoms, 72 k-points, 5 steps) on 16 vCPUs (AMD EPYC), summing to 3.4 min.", "r²SCAN single point, 3 runs (24 atoms, spin-polarised, light settings): from 70 s (81 k-points) to 3.2 min (120 k-points) on 16 vCPUs (AMD EPYC), summing to 6.3 min.", "r²SCAN single point with band energies (12 atoms, 640 k-points, bands at 204 k-points, spin-polarised): 68 s on 16 vCPUs (AMD EPYC).", "r²SCAN single point with density of states (12 atoms, 96 k-points, 768-point k-mesh for the density of states, spin-polarised): 24 s on 16 vCPUs (AMD EPYC).", "r²SCAN+SOC single point with density of states (12 atoms, 96 k-points, 768-point k-mesh for the density of states): 71 s on 16 vCPUs (AMD EPYC).", "Together these used 9.3 vCPU-hours."]}}